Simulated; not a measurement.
{"formula": "KPu2S6", "space_group": "Immm", "property": "relaxed structure and formation energy", "method": {"name": "r²SCAN", "program": "dft", "known_error": "On compounds of Pa to Cm in our tests, with or without rVV10, it missed over 50 measured formation enthalpies by 0.07 to 0.08 eV per atom and 147 volumes by 2.2% on average."}, "notes": ["A learned potential took the relaxation's first steps, and DFT finished it. No distortion of lower symmetry was looked for, except any that an order of spins or orbitals brings, so the crystal may be unstable against one.", "The values with spin–orbit coupling rest on a further run, with no atom moved and the spins started along c. All the others leave it out. With Pa to Cm we haven't tested the coupling's effect on the formation energy against measurement, and it can differ much between functionals and between programs.", "The hull is built from a list of measured and predicted phases of these elements, in the same method. Most of those were relaxed by a learned potential and then loosely by DFT, which in a few left the potential's cell as it was.", "In our tests the cohesive energies of Th to Cm missed by up to 1 eV per atom.", "The density takes Pu's mass number as 244.", "The states at the Fermi level are averaged over about 0.1 eV.", "A label such as S1 counts that element's sites, in the structure's order.", "Our list of phases has no other structure of this formula, so none was compared.", "A partly filled 5f shell has several states in r²SCAN, and a calculation can end in one that is up to 0.1 eV per atom above the lowest, with another gap and another ranking of the magnetic orders.", "The moments on plutonium are the spins alone, without the orbital moment, which opposes the spin and is usually as large or larger. The real moments on plutonium, and their order, may be quite different, or they may vanish. With five 5f electrons plutonium's real moment is about 1 μB at most, and with six it is zero, so a larger spin here doesn't mean a larger real moment.", "Plutonium has no stable isotope, so this crystal is radioactive.", "r²SCAN puts the filled 5f levels of plutonium too high and the empty ones too low, which can close a gap, and then makes its magnetic order unreliable.", "r²SCAN can give a metal moments that are too large, or that the real one lacks, and can choose the wrong order."], "caution": "Some of these results are doubtful; see the notes after them.", "values": {"formation_energy_eV_per_atom": -1.57, "energy_above_hull_meV_per_atom": 0, "cohesive_energy_eV_per_atom": 4.35, "band_gap_eV": 0.0, "states_at_fermi_level_per_eV_per_atom": 0.37, "unenhanced_sommerfeld_coefficient_mJ_per_K2_per_mol_of_atoms": 0.88, "density_g_per_cm3": 5.35, "volume_Å3_per_atom": 24.81, "magnetic_order": "ferromagnetic", "kind_of_order_is_decided_in_this_method": false, "net_moment_μB_per_formula_unit": 9.0, "formation_energy_with_spin_orbit_eV_per_atom": -1.568, "band_gap_with_spin_orbit_eV": 0.0, "states_at_fermi_level_with_spin_orbit_per_eV_per_atom": 0.34, "dimensions_of_bonding": 3, "is_polar": false, "nearest_neighbours_Å": {"S–S": 2.07, "Pu–S": 2.77, "K–S": 3.34}, "neighbours": {"K": "8 S at 3.34 Å [KS₈ cube]", "Pu": "8 S (2 at 2.77, 2 at 2.82 and 4 at 2.84 Å)", "S1": "4 Pu (2 at 2.77 and 2 at 2.82 Å)", "S2": "1 S at 2.07 Å, 2 Pu at 2.84 Å and 2 K at 3.34 Å"}, "lowest_mixture_of_other_formulas": [{"formula": "PuS3", "space_group": "P2_1/m", "share_of_atoms": 0.444, "formation_energy_eV_per_atom": -1.395, "structure_is_by_analogy": true}, {"formula": "K2Pu3S6", "space_group": "C2/m", "share_of_atoms": 0.407, "formation_energy_eV_per_atom": -1.959, "structure_is_from": "Alexandria"}, {"formula": "KS3", "space_group": "P2_1/c", "share_of_atoms": 0.148, "formation_energy_eV_per_atom": -0.625, "structure_is_from": "the Materials Project"}], "energy_above_that_mixture_meV_per_atom": -60}, "structure": {"cell": {"a": 4.046, "b": 5.457, "c": 20.224}, "sites": [["K", "2a", 0, 0, 0], ["Pu", "4j", 0.5, 0, 0.3145], ["S", "4i", 0, 0, 0.2208], ["S", "8l", 0, 0.1899, 0.3988]], "relaxed_in": "r²SCAN", "before_relaxation": {"source": "a guess, made by putting other elements into another crystal's structure, and relaxing or resizing it with learned potentials", "space_group": "Immm", "cell": {"a": 3.981, "b": 5.409, "c": 20.696}, "sites": [["K", "2a", 0, 0, 0], ["Pu", "4j", 0.5, 0, 0.3138], ["S", "4i", 0, 0, 0.2212], ["S", "8l", 0, 0.1907, 0.3982]]}}, "notes_on_the_results": {"notes": ["Through its 8 S, Pu shares faces with 2 Pu, edges with 4 Pu, and corners with 2 Pu. That count leaves out K.", "The formation energy is relative to bcc K, distorted δ-Pu (not its usual form, antiferromagnetic in r²SCAN, unlike the real metal) and orthorhombic S₈.", "The relaxed crystal is itself among the listed phases, one built by analogy with a form of KNp₂Se₆.", "The magnetic order is undecided, since the lowest states are too close to rank with confidence."]}, "run_times": {"relaxation_and_ground_state": ["The learned potential PET-OMat, first guess at the structure, which DFT may not use (9 atoms): 9 s on 4 vCPUs (AMD EPYC).", "r²SCAN single point, 5 runs (9 atoms, spin-polarised): from 30 s (48 k-points) to 71 s (240 k-points, light settings) on 4 vCPUs (Intel Xeon), summing to 4.2 min.", "r²SCAN single point, 14 runs (spin-polarised): from 19 s (18 atoms, 100 k-points, light settings) to 12 min (18 atoms, 120 k-points, light settings) on 16 vCPUs (Intel Xeon), summing to 24 min.", "r²SCAN relaxation, 2 runs (spin-polarised, 7 steps): 1.8 min (9 atoms, 240 k-points) and 4.0 min (18 atoms, 108 k-points) on 16 vCPUs (Intel Xeon).", "r²SCAN single point with band energies, 2 runs (9 atoms, 480 k-points, spin-polarised): 44 s (bands at 31 k-points) and 56 s (bands at 176 k-points) on 16 vCPUs (Intel Xeon).", "r²SCAN single point with density of states (9 atoms, 144 k-points, 1,152-point k-mesh for the density of states, spin-polarised): 36 s on 16 vCPUs (Intel Xeon).", "r²SCAN+SOC single point with density of states (9 atoms, 144 k-points, 1,152-point k-mesh for the density of states): 2.7 min on 16 vCPUs (Intel Xeon).", "Together these used 9.6 vCPU-hours."]}}